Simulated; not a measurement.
{"formula": "CeNi2", "space_group": "Fd-3m", "property": "pair of antisites", "of": {"defect": "Ce and Ni on each other's sites", "charge": 0}, "method": {"name": "r²SCAN supercell, relaxed in a fixed cell", "program": "dft", "known_error": "It wasn't checked against measurement; in our tests larger cells changed it by up to 0.52 eV, and may change it by more where the two atoms aren't neighbours or leave their sites."}, "notes": ["Two nearby atoms of unlike elements, from among Ce and Ni, were exchanged in a supercell of 48 atoms that repeats every 10.1 Å, and all atoms were relaxed in the fixed cell.", "The remaining notes are on the crystal's structure and ground state.", "r²SCAN leaves the 4f electron of trivalent Ce at the Fermi level, which can make an insulator a metal. A partly filled 4f shell has several states in r²SCAN, and a calculation can end in one that is up to 0.1 eV per atom above the lowest."], "caution": "Some of these results are doubtful; see the notes after them.", "structure": {"origin_choice": 2, "cell": {"a": 7.122}, "sites": [["Ce", "8a", 0.125, 0.125, 0.125], ["Ni", "16d", 0.5, 0.5, 0.5]], "relaxed_in": "r²SCAN", "starting_structure": "a measured one from the Crystallography Open Database"}, "values": {"energy_to_exchange_two_nearby_atoms_eV": 1.52}, "ground_state": {"method": "r²SCAN", "program": "dft", "energy_above_hull_meV_per_atom": 35, "magnetic_order": "none"}, "notes_on_the_results": {"notes": ["The pair is Ce–Ni (2.95 Å), whose exchange takes 1.52 eV.", "The mean distance to the atoms that were nearest to each site goes from 2.99 to 2.95 Å with Ni on Ce's site (5 Ce and 11 Ni, which end at 2.48 to 3.61 Å) and from 2.52 to 2.71 Å with Ce on Ni's site (6 Ni, which end at 2.45 to 2.96 Å). Those atoms are each site's nearest before the swap, and needn't be so afterwards. The only distance that shortens by 0.4 Å or more, to under 3.6 Å, is Ce–Ni, from 3.08 to 2.48 Å. One Ce atom moves by 0.8 Å.", "One Ni lies 5.6 Å away, about as far as the supercell reaches, yet its bond to one Ce, which is 5.0 Å from the defect, goes from 2.95 to 3.12 Å. So the distortion may be that of the defect and its copies together, and a lone one's may differ. A learned potential (PET-OMat) gave DFT its first guess, and found no other low minimum by pushing the atoms around this pair, leaving aside any in which it goes back."]}, "run_times": {"this_property": ["The learned potential PET-OMat, relaxations of a supercell with an antisite pair (48 atoms, 1 defect position): 35 s on 16 vCPUs (Intel Xeon).", "r²SCAN relaxation in a fixed cell, 2 runs (48 atoms, 3×3×3 k-mesh): 62 s (5 steps) and 1.8 min (7 steps) on 16 vCPUs.", "r²SCAN single point, 2 runs (48 atoms): 2.0 min (3×3×3 k-mesh, spin-polarised) and 3.3 min (6×6×6 k-mesh) on 16 vCPUs (AMD EPYC).", "r²SCAN single point, 2 runs (6 atoms): 3 s (6×6×6 k-mesh) and 6 s (12×12×12 k-mesh) on 4 vCPUs (AMD EPYC).", "Together these used 2.3 vCPU-hours.", "Its runs, timed or not, include those on the perfect crystal."]}}